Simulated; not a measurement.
{"formula": "TlRu2O8", "space_group": "C2/m", "property": "Mössbauer parameters", "of": {"nucleus": "99Ru"}, "method": {"name": "r²SCAN", "program": "dft", "known_error": "In our tests its isomer shifts missed 11 measured ones by 0.06 mm/s on average, of a range of 1.9."}, "notes": ["The parameters are for atoms at rest. Velocities are for the γ ray of 89.4 keV. The coupling is eQVzz, for the excited level's tabulated quadrupole moment Q of +231 mb (Stone, IAEA, INDC(NDS)-0833, 2021).", "The hyperfine field rests on the calculated magnetic order, leaves out its orbital and dipolar parts, which can be as large, and isn't given as a value. In our tests on two oxides, with parallel spins, it was 0.9 and 2.9 times the measured one.", "The isomer shift is against Ru metal, from the density at the nucleus by a straight line that is fitted to the measured shifts of 11 sites. Four of those are complex ions, which we calculated in salts of our own choice. We haven't compared this nucleus's calculated couplings with measured ones.", "Spin–orbit coupling is left out, which can move the gradients at and beside Tl. In our tests it moved some heavy elements' by next to nothing, and Bi's in Bi₂Se₃ by over half.", "The gradients are those of the magnetic state, whose order, uneven filling of the orbitals or slight distortion can give a site a gradient or an asymmetry that the structure's symmetry forbids.", "The remaining notes are on the crystal's structure and ground state.", "Without a U, r²SCAN can turn an insulating oxide or halide with moments into a metal.", "r²SCAN can give a metal moments that are too large, or that the real one lacks, and can choose the wrong order."], "structure": {"cell": {"a": 10.647, "b": 5.481, "c": 6.874, "beta": 110.98}, "sites": [["Tl", "2a", 0, 0, 0], ["Ru", "4i", 0.213, 0, 0.6971], ["O", "4i", 0.1619, 0, 0.4307], ["O", "4i", 0.3839, 0, 0.8069], ["O", "8j", 0.1489, 0.2456, 0.782]], "relaxed_in": "r²SCAN", "starting_structure": "a calculated one from the Alexandria database"}, "values": {"sites": {"Ru": {"isomer_shift_mm_per_s": 0.89, "quadrupole_coupling_mm_per_s": -0.21, "Vzz_1e21_V_per_m2": -2.77, "asymmetry": 0.66, "Vzz_axis": "at 49° to its shortest bond (to O)", "contact_hyperfine_field_T": null}}}, "ground_state": {"method": "r²SCAN", "program": "dft", "energy_above_hull_meV_per_atom": 92, "magnetic_order": "ferromagnetic"}, "notes_on_the_results": {"notes": ["At Ru the calculation gives a contact hyperfine field of −9.3 T, counted as positive along the crystal's net spin moment.", "By Löwdin's projections, Ru's d orbitals hold 5.84 electrons, and dxy + dx²−y² − (dxz + dyz)/2 − dz² is 0.00, with z along the axis of Vzz. These counts move charge from anions to cations, so they compare only between sites with like neighbours, and to about 0.03 electron. A positive imbalance makes Vzz more positive, but uneven p orbitals, which aren't counted, often outweigh it.", "The remaining notes are on the crystal's structure and ground state.", "The ground state's Fermi level lies about 0.3 eV above a gap of about 1.8 eV, with 1 electron between them for every 11 atoms."]}, "run_times": {"this_property": ["r²SCAN single point with electric field gradients, 2 runs (11 atoms, spin-polarised): 37 s (525 k-points) and 80 s (1,056 k-points) on 16 vCPUs (Intel Xeon).", "r²SCAN single point (11 atoms, 540 k-points, spin-polarised): 52 s on 16 vCPUs (Intel Xeon).", "Together these used 45 vCPU-minutes."]}}